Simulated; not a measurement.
{"material": "amorphous Pb₄₈Te₅₂ oxide", "nominal_atomic_percent": {"O": 60.32, "Pb": 19.05, "Te": 20.63}, "how_its_cells_were_made": "The learned potential PET-MAD-S 1.6 cooled 6 melts of about 100 atoms (starting temperature 3400 to 3900 K) at 75 to 86 K/ps, with its pressure corrected to DFT's, to 45% of their starting temperature, and then to 300 K in a few ps. VASP, in r²SCAN+rVV10 without spin, then relaxed each glass's atoms and volume at 0 K. Springs kept the hot anions from pairing. So fast a quench leaves more disorder than a real glass has, and the composition may really crystallise or unmix.", "cell": "Number 2 of 6. One cell's values scatter about the glass's.", "atoms_in_the_cell": {"O": 59, "Pb": 19, "Te": 20}, "structure": {"method": "A learned potential's quench, last relaxed in r²SCAN+rVV10 by our DFT code.", "cubic_cell_side_angstrom": 12.396, "positions_angstrom": {"O": [[12.26, 5.92, 4.28], [11.91, 11.33, 9.49], [8.74, 9.28, 8.36], [8.35, 7.56, 2.83], [0.21, 10.8, 2.01], [8.19, 12.21, 4.77], [11.94, 8.64, 4.81], [11.59, 3.03, 4.19], [12.27, 9.79, 11.54], [10.35, 4.05, 8.01], [11.47, 6.83, 6.93], [7.23, 9.66, 4.79], [9.37, 4.82, 2.72], [10.56, 6.74, 1.34], [1.9, 3.86, 9.14], [4.4, 9.14, 5.04], [10.01, 2.21, 6.14], [6.05, 8.5, 7.41], [9.51, 1.72, 9.08], [7.29, 2.74, 3.7], [3.16, 8.47, 2.14], [4.04, 1.9, 11.76], [6.72, 2.13, 8.79], [10.23, 11.72, 11.63], [4.2, 3.52, 1.99], [3.87, 6.8, 6.8], [4.27, 1.5, 3.9], [6.6, 6.85, 5.35], [2.89, 11.76, 10.95], [7.95, 6.4, 7.66], [2.6, 7.66, 11.6], [1.61, 6.99, 9.14], [3.58, 1.55, 8.78], [2.02, 5.82, 1.75], [5.65, 4.42, 11.56], [5.83, 11.56, 3.21], [10.03, 4.99, 5.47], [11.11, 7.46, 11.16], [2.93, 4.44, 11.86], [4.14, 5.97, 9.81], [1.85, 8.37, 6.37], [12.04, 10.4, 6.83], [3.33, 0.23, 1.25], [9.25, 2.27, 12.21], [3.88, 6.23, 3.62], [11.14, 12.06, 4.17], [11.33, 0.94, 1.63], [9.71, 11.72, 7.53], [2.3, 11.0, 6.76], [3.53, 3.74, 6.88], [5.5, 4.27, 5.03], [0.43, 8.01, 0.99], [4.3, 11.16, 8.5], [11.92, 1.32, 10.41], [8.36, 4.05, 9.75], [6.64, 5.29, 2.63], [7.02, 11.57, 7.97], [2.02, 9.64, 9.3], [5.67, 0.26, 10.22]], "Pb": [[5.96, 8.05, 3.46], [0.96, 6.06, 12.08], [9.23, 0.39, 0.86], [2.49, 2.57, 0.87], [11.44, 0.71, 8.07], [1.54, 6.13, 7.03], [10.01, 10.46, 5.48], [3.45, 3.66, 4.25], [3.55, 11.88, 3.42], [5.76, 1.8, 2.28], [11.65, 4.55, 2.53], [9.47, 1.62, 3.97], [7.12, 2.56, 11.16], [5.44, 5.2, 7.18], [9.9, 6.18, 8.81], [4.63, 5.57, 1.2], [10.7, 3.12, 10.84], [12.1, 9.01, 9.21], [1.97, 9.74, 0.57]], "Te": [[3.2, 7.71, 9.83], [2.31, 7.13, 3.12], [7.22, 4.55, 4.25], [4.34, 0.03, 11.9], [8.57, 3.06, 8.13], [4.14, 4.13, 10.46], [0.98, 9.89, 5.62], [12.06, 11.96, 11.29], [4.12, 8.71, 6.8], [5.55, 0.55, 8.36], [11.13, 8.53, 0.29], [0.04, 0.04, 2.84], [8.71, 6.22, 1.62], [6.53, 11.39, 4.97], [7.65, 7.9, 6.56], [10.92, 6.96, 5.12], [2.46, 11.4, 8.7], [8.6, 11.04, 8.89], [2.36, 2.64, 7.84], [11.24, 3.67, 6.01]]}}, "density": {"method": "The volume that VASP's r²SCAN+rVV10 gave after the learned potential's quench.", "known_error": "It was 4% from the measured density (root mean square) in 45 oxide glasses and dense films.", "g_per_cm3": 6.48}, "thermal_conductivity": {"method": "Calculated by the harmonic theory of Allen and Feldman, in r²SCAN+rVV10 without spin, by our plane-wave PAW DFT code. That relaxed the cell's atoms again at its volume, to 0.003 eV/Å, and found its force constants by perturbation theory, at 500 eV and Γ. They were interpolated to 4×4×4 wavevectors, with the long-ranged forces of the Born charges. A mode's diffusivity sums its couplings to the others by the heat flux, and we gave that sum's delta function a Gaussian's standard deviation of 0.71 meV, which is four spacings of the lower half of the modes. The modes have Bose–Einstein statistics, and the structure is frozen at every temperature. Anharmonicity, the long free paths of sound waves, any electrons' heat and a film's interfaces are left out.", "known_error": "It usually reads low, and it failed its check on films. For about 55 bulk oxide glasses at room temperature, it gave a median 0.8 of the measured value, and 0.65 to 1.1 for eight in ten. About a quarter of those were measured as diffusivities, which we multiplied by our own heat capacities. For 19 oxide and nitride films the median was 0.8 too, but that range was 0.5 to 1.6, and it predicted the changes between one laboratory's films no better than assuming none. In–Zn and In–Ga–Zn oxides read 0.45 to 0.75, and no oxide of Hf or Zr could be checked. Other temperatures are nearly unchecked, and the cold values can be much lower still, as Si₃N₄'s was at 100 K.", "at_300_k_w_per_m_k": 0.349, "along_x_y_and_z_at_300_k_w_per_m_k": [0.349, 0.383, 0.314], "by_temperature_w_per_m_k": {"100 K": 0.215, "150 K": 0.268, "200 K": 0.305, "250 K": 0.331, "300 K": 0.349, "400 K": 0.371, "500 K": 0.383, "600 K": 0.391}}, "dielectric_response": {"method": "Perturbation theory in r²SCAN+rVV10 by our DFT code, on a shifted 2×2×2 mesh, with the ions' part from the harmonic modes at Γ. One soft mode can dominate that part in a cell.", "known_error": "These weren't themselves checked against measurements. In 356 oxide cells both constants were a median 2% above those of a method in VASP, whose static constant erred by about 25% against measured oxides. That one was 1.6 to 1.8 times too high for five of nine films with much La or Zr, and only 0.4 to 0.6 of the four highest measured constants, those of Nb₂O₅, SrTa₂O₆, LaLuO₃ and a bismuth borate.", "electronic_dielectric_constant": 4.37, "static_dielectric_constant": 20.6, "mean_born_charges_e": {"O": -2.23, "Pb": 2.99, "Te": 3.75}}, "run_times": ["r²SCAN+rVV10 relaxation, perturbation theory with a field and Allen–Feldman sums in our DFT code (98 atoms): 1,006 s on 16 vCPUs (AMD EPYC)."]}